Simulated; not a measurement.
{"formula": "Hf2VNi", "space_group": "P4/mmm", "property": "relaxed structure and formation energy", "method": {"name": "r²SCAN", "program": "dft", "known_error": "On magnetic metals in our tests, it missed measured formation enthalpies by 0.08 eV per atom and volumes by 2% on average. Its competing phases and elements may have used any of our builds. Put on one zero, their energies agreed within 0.13 meV per atom in nine of ten, but about one magnetic run in fifty ended in another state."}, "notes": ["A learned potential took the relaxation's first steps, and DFT finished it. No distortion of lower symmetry was looked for, except any that an order of spins or orbitals brings, so the crystal may be unstable against one.", "The values with spin–orbit coupling rest on a further run, with no atom moved and the spins started along c. All the others leave it out.", "The hull is built from a list of measured and predicted phases of these elements, in the same method. Most of those were relaxed by a learned potential and then loosely by DFT, which in a few left the potential's cell as it was.", "In our tests the cohesive energies of 22 transition metals missed by 0.4 eV per atom on average, and a compound carries its elements' errors in proportion.", "The states at the Fermi level are averaged over about 0.1 eV.", "The formation energy is relative to hcp Hf, bcc V and ferromagnetic fcc Ni.", "Our list of phases has no other structure of this formula, so none was compared.", "r²SCAN can give a metal moments that are too large, or that the real one lacks, and can choose the wrong order."], "structure": {"cell": {"a": 3.255, "c": 6.464}, "sites": [["Hf", "2g", 0, 0, 0.2624], ["V", "1c", 0.5, 0.5, 0], ["Ni", "1d", 0.5, 0.5, 0.5]], "relaxed_in": "r²SCAN", "before_relaxation": {"source": "a calculated one from the Alexandria database", "space_group": "P4/mmm", "cell": {"a": 3.195, "c": 6.597}, "sites": [["Hf", "2g", 0, 0, 0.2545], ["V", "1c", 0.5, 0.5, 0], ["Ni", "1d", 0.5, 0.5, 0.5]]}}, "values": {"formation_energy_eV_per_atom": -0.207, "energy_above_hull_meV_per_atom": 43, "cohesive_energy_eV_per_atom": 5.72, "band_gap_eV": 0.0, "states_at_fermi_level_per_eV_per_atom": 0.98, "unenhanced_sommerfeld_coefficient_mJ_per_K2_per_mol_of_atoms": 2.32, "density_g_per_cm3": 11.31, "volume_Å3_per_atom": 17.12, "magnetic_order": "antiferromagnetic", "kind_of_order_is_decided_in_this_method": true, "net_moment_μB_per_formula_unit": 0.0, "formation_energy_with_spin_orbit_eV_per_atom": -0.216, "band_gap_with_spin_orbit_eV": 0.0, "states_at_fermi_level_with_spin_orbit_per_eV_per_atom": 0.93, "dimensions_of_bonding": 3, "is_polar": false, "nearest_neighbours_Å": {"Hf–Ni": 2.77, "Hf–V": 2.86}, "neighbours": {"Hf": "4 Ni at 2.77 Å, 4 V at 2.86 Å and 6 Hf (1 at 3.07, 4 at 3.26 and 1 at 3.39 Å)", "V": "8 Hf at 2.86 Å, 2 Ni at 3.23 Å and 4 V at 3.26 Å", "Ni": "8 Hf at 2.77 Å, 2 V at 3.23 Å and 4 Ni at 3.26 Å"}, "lowest_mixture_of_other_formulas": [{"formula": "HfNi", "space_group": "Cmcm", "share_of_atoms": 0.5, "formation_energy_eV_per_atom": -0.5, "structure_is_from": "the Materials Project"}, {"formula": "Hf", "share_of_atoms": 0.25}, {"formula": "V", "share_of_atoms": 0.25}], "energy_above_that_mixture_meV_per_atom": 43}, "run_times": {"relaxation_and_ground_state": ["The learned potential PET-OMat, first guess at the structure, which DFT may not use (4 atoms): 10 s on 4 vCPUs (AMD EPYC).", "r²SCAN single point, 12 runs: from 6 s (4 atoms, 648 k-points, light settings) to 34 s (8 atoms, 360 k-points, spin-polarised, light settings) on 4 vCPUs (Intel Xeon), summing to 3.9 min.", "r²SCAN single point, 5 runs (spin-polarised): from 30 s (8 atoms, 1,568 k-points) to 79 s (16 atoms, 216 k-points, light settings) on 16 vCPUs (Intel Xeon), summing to 3.9 min.", "r²SCAN relaxation (4 atoms, 512 k-points, spin-polarised, 6 steps): 20 s on 4 vCPUs (Intel Xeon).", "r²SCAN relaxation, 4 runs (spin-polarised): from 20 s to 31 s (both of those: 8 atoms, 256 k-points, 6 steps) on 16 vCPUs (Intel Xeon), summing to 1.7 min.", "r²SCAN single point with band energies (8 atoms, 1,568 k-points, bands at 157 k-points, spin-polarised): 34 s on 16 vCPUs (Intel Xeon).", "r²SCAN single point with density of states (8 atoms, 245 k-points, 1,960-point k-mesh for the density of states, spin-polarised): 16 s on 16 vCPUs (Intel Xeon).", "r²SCAN+SOC single point with density of states (8 atoms, 245 k-points, 1,960-point k-mesh for the density of states): 93 s on 16 vCPUs (Intel Xeon).", "Together these used 2.4 vCPU-hours."]}}